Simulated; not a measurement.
{"series": "A free film of a compound in the phase α-PbO₂-type (Pbcn) with (110) faces, 4 layers of cations thick, at its crystal's own lattice, with 2 × (H2O taken up) on each face of the cell", "what_changes": "the compound", "about": "These values are gathered from the members' own records, and the series may have further members that aren't given here. A pair of members is compared in the methods that have both. The methods disagree on it if two put it in opposite orders, each by more than any stated margin, and it's otherwise too close to tell if one is within that margin. Signs are counted likewise. A percentage is null where the mean size is within the margin. Agreement between methods doesn't show that they're right.", "quantities": [{"quantity": "the mean surface energy of its two faces, against free H2O at 0 K, in J/m²", "methods_and_checks": ["Single points, in VASP unless another code is named, on r²SCAN+rVV10 structures that the learned potential PET-MAD searched, at 0 K with static nuclei. One-shot HSE06 is HSE06's energy and levels on r²SCAN+rVV10's orbitals, without self-consistency. r²SCAN+rVV10's adsorption energies of water, with no vibrations, against 10 heats measured on oxides' powders: 39% off on average (our mark is 25%), and 10 are too large in size; the changes between them are 59% off (mark 50%), and 26 of 33 go the right way. This missed our marks. r²SCAN+rVV10's adsorption energies of water and ammonia, with no vibrations, against 6 from thermal desorption off single faces of TiO2 and MgO: 24% off on average (our mark is 25%), and 5 are too large in size; the changes between them are 40% off (mark 50%), and 6 of 6 go the right way. This met our marks. r²SCAN+rVV10's surface energies with water, against 7 measured on powders: 62% off on average (our mark is 25%), and 0 are too large in size; the changes between them are 92% off (mark 50%), and 13 of 17 go the right way. This missed our marks. A search with twice the effort, from another seed, found a lower form, by over 0.02 J/m², in 3 of 34 films with an ending or moved ions that keep their phase. The largest gain was 0.09 J/m², or 8% of their mean surface energy. The records give the forms so found, but a film with no such start may have missed as much."], "members": [{"member": "TiO2", "r²SCAN+rVV10": -0.064, "r²SCAN": -0.146, "PBEsol": -0.234, "LDA": -0.405, "one-shot HSE06": -0.108}, {"member": "GeO2", "r²SCAN+rVV10": -0.325, "r²SCAN": -0.426, "PBEsol": -0.548, "LDA": -0.736, "one-shot HSE06": -0.372}], "agreement": {"margin": 0.02, "all methods": {"on_each_member's_sign": {"agree": 2, "disagree": 0}, "on_each_pair's_order": {"agree": 1, "disagree": 0}}, "r²SCAN against r²SCAN+rVV10": {"on_each_member's_sign": {"agree": 2, "disagree": 0}, "on_each_pair's_order": {"agree": 1, "disagree": 0}, "mean_difference": -0.0915, "mean_absolute_difference_as_percent_of_the_mean_size": 47.0, "mean_absolute_difference_in_changes_between_members_as_percent_of_their_mean_size": 7.3}, "PBEsol against r²SCAN+rVV10": {"on_each_member's_sign": {"agree": 2, "disagree": 0}, "on_each_pair's_order": {"agree": 1, "disagree": 0}, "mean_difference": -0.197, "mean_absolute_difference_as_percent_of_the_mean_size": 101.0, "mean_absolute_difference_in_changes_between_members_as_percent_of_their_mean_size": 20.3}, "LDA against r²SCAN+rVV10": {"on_each_member's_sign": {"agree": 2, "disagree": 0}, "on_each_pair's_order": {"agree": 1, "disagree": 0}, "mean_difference": -0.376, "mean_absolute_difference_as_percent_of_the_mean_size": 193.3, "mean_absolute_difference_in_changes_between_members_as_percent_of_their_mean_size": 26.8}, "one-shot HSE06 against r²SCAN+rVV10": {"on_each_member's_sign": {"agree": 2, "disagree": 0}, "on_each_pair's_order": {"agree": 1, "disagree": 0}, "mean_difference": -0.0455, "mean_absolute_difference_as_percent_of_the_mean_size": 23.4, "mean_absolute_difference_in_changes_between_members_as_percent_of_their_mean_size": 1.1}}}, {"quantity": "the film's energy over the compound's usual crystal, against free H2O at 0 K, in meV per cation", "methods_and_checks": ["Single points, in VASP unless another code is named, on r²SCAN+rVV10 structures that the learned potential PET-MAD searched, at 0 K with static nuclei. One-shot HSE06 is HSE06's energy and levels on r²SCAN+rVV10's orbitals, without self-consistency. r²SCAN+rVV10's adsorption energies of water, with no vibrations, against 10 heats measured on oxides' powders: 39% off on average (our mark is 25%), and 10 are too large in size; the changes between them are 59% off (mark 50%), and 26 of 33 go the right way. This missed our marks. r²SCAN+rVV10's adsorption energies of water and ammonia, with no vibrations, against 6 from thermal desorption off single faces of TiO2 and MgO: 24% off on average (our mark is 25%), and 5 are too large in size; the changes between them are 40% off (mark 50%), and 6 of 6 go the right way. This met our marks. r²SCAN+rVV10's surface energies with water, against 7 measured on powders: 62% off on average (our mark is 25%), and 0 are too large in size; the changes between them are 92% off (mark 50%), and 13 of 17 go the right way. This missed our marks. A search with twice the effort, from another seed, found a lower form, by over 0.02 J/m², in 3 of 34 films with an ending or moved ions that keep their phase. The largest gain was 0.09 J/m², or 8% of their mean surface energy. The records give the forms so found, but a film with no such start may have missed as much."], "members": [{"member": "TiO2", "r²SCAN+rVV10": -43.9, "r²SCAN": -59.1, "PBEsol": -86.4, "LDA": -138.3, "one-shot HSE06": -38.0}, {"member": "GeO2", "r²SCAN+rVV10": 16.8, "r²SCAN": 0.1, "PBEsol": -41.7, "LDA": -96.4, "one-shot HSE06": 20.2}], "agreement": {"margin": 3.0, "all methods": {"on_each_member's_sign": {"agree": 1, "disagree": 1}, "on_each_pair's_order": {"agree": 1, "disagree": 0}}, "r²SCAN against r²SCAN+rVV10": {"on_each_member's_sign": {"agree": 1, "disagree": 0, "too_close_to_tell": 1}, "on_each_pair's_order": {"agree": 1, "disagree": 0}, "mean_difference": -16.0, "mean_absolute_difference_as_percent_of_the_mean_size": 52.6, "mean_absolute_difference_in_changes_between_members_as_percent_of_their_mean_size": 2.5}, "PBEsol against r²SCAN+rVV10": {"on_each_member's_sign": {"agree": 1, "disagree": 1}, "on_each_pair's_order": {"agree": 1, "disagree": 0}, "mean_difference": -50.5, "mean_absolute_difference_as_percent_of_the_mean_size": 166.4, "mean_absolute_difference_in_changes_between_members_as_percent_of_their_mean_size": 26.4}, "LDA against r²SCAN+rVV10": {"on_each_member's_sign": {"agree": 1, "disagree": 1}, "on_each_pair's_order": {"agree": 1, "disagree": 0}, "mean_difference": -104.0, "mean_absolute_difference_as_percent_of_the_mean_size": 342.0, "mean_absolute_difference_in_changes_between_members_as_percent_of_their_mean_size": 31.0}, "one-shot HSE06 against r²SCAN+rVV10": {"on_each_member's_sign": {"agree": 2, "disagree": 0}, "on_each_pair's_order": {"agree": 1, "disagree": 0}, "mean_difference": 4.65, "mean_absolute_difference_as_percent_of_the_mean_size": 15.3, "mean_absolute_difference_in_changes_between_members_as_percent_of_their_mean_size": 4.1}}}, {"quantity": "the film's gap, in eV", "methods_and_checks": ["Single points, in VASP unless another code is named, on r²SCAN+rVV10 structures that the learned potential PET-MAD searched, at 0 K with static nuclei. One-shot HSE06 is HSE06's energy and levels on r²SCAN+rVV10's orbitals, without self-consistency. The crystals' ionisation energies in HSE06, one-shot or self-consistent, against 9 from photoemission on oxides and GaN: 7% off on average (our mark is 10%), and 3 are too large in size; the changes between them are 71% off (mark 50%), and 24 of 27 go the right way. This missed our marks. A search with twice the effort, from another seed, found a lower form, by over 0.02 J/m², in 3 of 34 films with an ending or moved ions that keep their phase. The largest gain was 0.09 J/m², or 8% of their mean surface energy. The records give the forms so found, but a film with no such start may have missed as much. With hydrogen on the faces, the levels depend on which of several nearly tied arrangements is lowest. In 33 of our first 94 watered films with several forms, those within 0.1 eV of each other differed by over 0.5 eV in the vacuum's step, and by up to 1.9 eV, or 30% of an ionisation energy. One-shot gaps are wider than self-consistent ones by 10% in TiO2, 32% in CeO2, and within 5% of them in our other compounds that had both."], "members": [{"member": "TiO2", "r²SCAN+rVV10": 3.24, "one-shot HSE06": 4.81}, {"member": "GeO2", "r²SCAN+rVV10": 3.35, "one-shot HSE06": 4.53}], "agreement": {"margin": 0.05, "one-shot HSE06 against r²SCAN+rVV10": {"on_each_member's_sign": {"agree": 2, "disagree": 0}, "on_each_pair's_order": {"agree": 0, "disagree": 1}, "mean_difference": 1.37, "mean_absolute_difference_as_percent_of_the_mean_size": 41.7, "mean_absolute_difference_in_changes_between_members_as_percent_of_their_mean_size": 354.5}}}, {"quantity": "the crystal's ionisation energy through the film's faces, as their mean, in eV", "methods_and_checks": ["Single points, in VASP unless another code is named, on r²SCAN+rVV10 structures that the learned potential PET-MAD searched, at 0 K with static nuclei. One-shot HSE06 is HSE06's energy and levels on r²SCAN+rVV10's orbitals, without self-consistency. The crystals' ionisation energies in HSE06, one-shot or self-consistent, against 9 from photoemission on oxides and GaN: 7% off on average (our mark is 10%), and 3 are too large in size; the changes between them are 71% off (mark 50%), and 24 of 27 go the right way. This missed our marks. A search with twice the effort, from another seed, found a lower form, by over 0.02 J/m², in 3 of 34 films with an ending or moved ions that keep their phase. The largest gain was 0.09 J/m², or 8% of their mean surface energy. The records give the forms so found, but a film with no such start may have missed as much. With hydrogen on the faces, the levels depend on which of several nearly tied arrangements is lowest. In 33 of our first 94 watered films with several forms, those within 0.1 eV of each other differed by over 0.5 eV in the vacuum's step, and by up to 1.9 eV, or 30% of an ionisation energy. One-shot gaps are wider than self-consistent ones by 10% in TiO2, 32% in CeO2, and within 5% of them in our other compounds that had both."], "members": [{"member": "TiO2", "r²SCAN+rVV10": 7.83, "one-shot HSE06": 8.49}, {"member": "GeO2", "r²SCAN+rVV10": 7.77, "one-shot HSE06": 8.61}], "agreement": {"margin": 0.05, "one-shot HSE06 against r²SCAN+rVV10": {"on_each_member's_sign": {"agree": 2, "disagree": 0}, "on_each_pair's_order": {"agree": 0, "disagree": 1}, "mean_difference": 0.75, "mean_absolute_difference_as_percent_of_the_mean_size": 9.6, "mean_absolute_difference_in_changes_between_members_as_percent_of_their_mean_size": 300.0}}}, {"quantity": "the energy of the change from the bare film, against free H2O at 0 K, in eV for each (H2O taken up)", "methods_and_checks": ["Single points, in VASP unless another code is named, on r²SCAN+rVV10 structures that the learned potential PET-MAD searched, at 0 K with static nuclei. One-shot HSE06 is HSE06's energy and levels on r²SCAN+rVV10's orbitals, without self-consistency. r²SCAN+rVV10's adsorption energies of water, with no vibrations, against 10 heats measured on oxides' powders: 39% off on average (our mark is 25%), and 10 are too large in size; the changes between them are 59% off (mark 50%), and 26 of 33 go the right way. This missed our marks. r²SCAN+rVV10's adsorption energies of water and ammonia, with no vibrations, against 6 from thermal desorption off single faces of TiO2 and MgO: 24% off on average (our mark is 25%), and 5 are too large in size; the changes between them are 40% off (mark 50%), and 6 of 6 go the right way. This met our marks. r²SCAN+rVV10's surface energies with water, against 7 measured on powders: 62% off on average (our mark is 25%), and 0 are too large in size; the changes between them are 92% off (mark 50%), and 13 of 17 go the right way. This missed our marks. A search with twice the effort, from another seed, found a lower form, by over 0.02 J/m², in 3 of 34 films with an ending or moved ions that keep their phase. The largest gain was 0.09 J/m², or 8% of their mean surface energy. The records give the forms so found, but a film with no such start may have missed as much."], "members": [{"member": "TiO2", "r²SCAN+rVV10": -1.582, "r²SCAN": -1.43, "PBEsol": -1.368, "LDA": -1.731, "one-shot HSE06": -1.205}, {"member": "GeO2", "r²SCAN+rVV10": -2.07, "r²SCAN": -1.905, "PBEsol": -1.88, "LDA": -2.316, "one-shot HSE06": -1.698}], "agreement": {"margin": 0.03, "all methods": {"on_each_member's_sign": {"agree": 2, "disagree": 0}, "on_each_pair's_order": {"agree": 1, "disagree": 0}}, "r²SCAN against r²SCAN+rVV10": {"on_each_member's_sign": {"agree": 2, "disagree": 0}, "on_each_pair's_order": {"agree": 1, "disagree": 0}, "mean_difference": 0.158, "mean_absolute_difference_as_percent_of_the_mean_size": 8.7, "mean_absolute_difference_in_changes_between_members_as_percent_of_their_mean_size": 2.7}, "PBEsol against r²SCAN+rVV10": {"on_each_member's_sign": {"agree": 2, "disagree": 0}, "on_each_pair's_order": {"agree": 1, "disagree": 0}, "mean_difference": 0.202, "mean_absolute_difference_as_percent_of_the_mean_size": 11.1, "mean_absolute_difference_in_changes_between_members_as_percent_of_their_mean_size": 4.9}, "LDA against r²SCAN+rVV10": {"on_each_member's_sign": {"agree": 2, "disagree": 0}, "on_each_pair's_order": {"agree": 1, "disagree": 0}, "mean_difference": -0.198, "mean_absolute_difference_as_percent_of_the_mean_size": 10.8, "mean_absolute_difference_in_changes_between_members_as_percent_of_their_mean_size": 19.9}, "one-shot HSE06 against r²SCAN+rVV10": {"on_each_member's_sign": {"agree": 2, "disagree": 0}, "on_each_pair's_order": {"agree": 1, "disagree": 0}, "mean_difference": 0.374, "mean_absolute_difference_as_percent_of_the_mean_size": 20.5, "mean_absolute_difference_in_changes_between_members_as_percent_of_their_mean_size": 1.0}}}, {"quantity": "the mean surface stress, in N/m", "methods_and_checks": ["Single points, in VASP unless another code is named, on r²SCAN+rVV10 structures that the learned potential PET-MAD searched, at 0 K with static nuclei. One-shot HSE06 is HSE06's energy and levels on r²SCAN+rVV10's orbitals, without self-consistency. It hasn't been checked against measurements. A search with twice the effort, from another seed, found a lower form, by over 0.02 J/m², in 3 of 34 films with an ending or moved ions that keep their phase. The largest gain was 0.09 J/m², or 8% of their mean surface energy. The records give the forms so found, but a film with no such start may have missed as much."], "members": [{"member": "TiO2", "r²SCAN+rVV10": -0.13}, {"member": "GeO2", "r²SCAN+rVV10": -0.6}]}]}